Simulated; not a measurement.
{"formula": "Gd3In5O12", "space_group": "Ia-3d", "property": "band gap", "method": {"name": "HSE06, without phonons or spin–orbit coupling", "program": "dft", "known_error": "In our tests on 31 oxides and halides of Zn, Cd, Ga, In, Ge, Sn or Sb, HSE06's gap was nearly always narrower than the measured one, by 0.55 eV on average."}, "notes": ["HSE06 with spin–orbit coupling isn't set up here for magnets.", "Spin–orbit coupling, which is left out, may change this gap.", "The remaining notes are on the crystal's structure and ground state.", "r²SCAN can choose the wrong magnetic order, or give one to a crystal that really has none."], "caution": "The crystal's structure or ground state is in some doubt; see the notes after the results.", "structure": {"cell": {"a": 13.089}, "sites": [["Gd", "24c", 0.125, 0, 0.25], ["In", "16a", 0, 0, 0], ["In", "24d", 0.375, 0, 0.25], ["O", "96h", 0.0216, 0.0628, 0.6519]], "relaxed_in": "r²SCAN", "starting_structure": "a calculated one from the Alexandria database"}, "values": {"band_gap_eV": 3.4, "gap_type": "direct", "valence_top_at": "Γ", "conduction_bottom_at": "Γ", "least_direct_gap_eV": 3.4, "band_gap_with_spin_orbit_eV": null}, "ground_state": {"method": "r²SCAN", "program": "dft", "energy_above_hull_meV_per_atom": 82, "band_gap_eV": 2.4, "magnetic_order": "ferromagnetic", "kind_of_order_is_decided_in_this_method": false}, "notes_on_the_results": {"notes": ["Both edges belong to the majority spin.", "The remaining notes are on the crystal's structure and ground state.", "The magnetic order is undecided, since the lowest states are too close to rank with confidence.", "The gap depends on the order: in r²SCAN and on the same k-points, another state, with a net moment of 7.0 μB per formula unit, has a gap that is 0.06 eV wider."]}, "run_times": {"this_property": ["HSE06 single point (80 atoms, 2×2×2 k-mesh, spin-polarised): 1.7 min on 32 vCPUs (AMD EPYC)."]}}